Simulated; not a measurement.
{"material": "amorphous SiO₂/largely crystalline HfO₂ with an oxide layer of 50% P and 50% V, at 10.9×10¹⁴ cations/cm²", "family": "thinner and thicker dipole layers between amorphous silica and largely crystalline hafnia", "design": {"dopant": "P", "codopant": "V", "share": 50, "cations": 12}, "added_cations_1e14_per_cm2": {"P": 5.44, "V": 5.44}, "method": "Learned potentials made this structure. NEP89 quenched the two films, and PET-MAD relaxed them, and then, with every mass set to 25 u, melted the middle of the stack at 5000 K, held it at 3200 K for 4.5 ps, cooled it to 1400 K in 9 ps and then to 100 K, and relaxed it. r²SCAN at 500 eV (PAW, Γ point, dipole correction) then relaxed it for up to 12 steps, towards 0.12 eV/Å. Atoms tagged 0 stayed where the potentials put them, and those tagged 2 moved as one body. The undoped stacks' and crystalline oxides' values were calculated beforehand in the DFT code, with the same PAW files. A threshold shift is the vacuum step of a blank, which is the same stack with a layer of HfO₂, less this stack's. In trials with P alone, at eight cations a cell, no chain of bonds joined the silica to the hafnia in 3 of 16 cells. The shift of such a cell is that of two separate faces with the oxide between them, and not of a bonded gate stack. The blank's layer has as many cations as this one. What HSE06 adds to the blank is taken from a blank with eight. No cell was tested for whether bonds still join the silica to the hafnia.", "check_against_measurements": "At this dose the method failed its check. With La, Al and Y, mean shifts from the blank were 0.37 V off, where predicting no shift gives 0.29, though the three came out in the measured order. From the stack with no layer, which wasn't the check's zero, they were 0.20 V off. The measured values were interpolated or scaled from other doses, and the other elements and quantities are unchecked at this one. No measured shift was compared for P. No measured shift was compared for V.", "limits": "There is no silicon channel, gate metal or fixed charge, and the layer was put at the interface by hand. The potentials have no explicit long-range electrostatics. PET-MAD's energies favour large dipoles more than r²SCAN's do, so it probably exaggerates differences between layers. The slab's free faces can set its gap. The melt's height is fixed by an assumed volume for each oxide, which the added thickness mostly repeats.", "note": "This is one small glass. Its step scatters from glass to glass by 0.6 to 1.2 V, depending on the layer, so only the mean of many is a prediction. A state's shares are as the DFT code divides it among the atoms, and another division would give other shares.", "zero_of_the_shifts": "The blank only adds HfO₂ to HfO₂, which should shift nothing, yet its vacuum step lies 0.41 ± 0.05 V from that of the stack with no layer, for an unknown cause. So the zero of these shifts is unsure by about that much, and those from the blank were mostly more negative than the measured ones.", "r2SCAN": {"vacuum_step_hafnia_less_silica_eV": -0.063, "slab_gap_eV": 1.463, "highest_filled_state_shares": {"Si": 0.0, "O": 0.96, "Hf": 0.04, "P": 0.0, "V": 0.0}, "lowest_empty_state_shares": {"Si": 0.01, "O": 0.27, "Hf": 0.01, "P": 0.01, "V": 0.7}, "threshold_shift_V": -1.561, "largest_force_left_eV_per_angstrom": 0.076, "dopants": {"P": {"effective_coordination_number": 3.94, "oxygen_bond_angstrom": 1.535, "share_of_its_oxygens_on_Si": 0.08, "share_of_its_oxygens_on_Hf": 0.54}, "V": {"effective_coordination_number": 3.59, "oxygen_bond_angstrom": 1.707, "share_of_its_oxygens_on_Si": 0.22, "share_of_its_oxygens_on_Hf": 0.3}}, "Si_O_Si_bridges": 44, "oxygens_on_one_Si": 8, "O_O_bonds": 0}, "structure_from_the_learned_potentials": {"cell_angstrom": [10.5, 10.5, 32.0], "elements": "Si Si O O O O Si Si O Si Si Si O O Si O O O O O Si Si Si O Si Si O O Si Si O Si O O O O O Si Si O O O O O O O O O O O Si O Si O O O Si O O O Si O O O O O O O O Si Si O O O O O Hf Hf Hf O O O Hf O O O O O Hf O Hf O Hf O O O O Hf O O Hf O Hf Hf Hf O O Hf Hf O Hf O O O O O Hf O O O O O Hf Hf Hf O Hf O Hf O O O O O O Hf O O O O O Hf O Hf O P V O V O O O O O P V O O P O O O O V O P O V O O O O O O O P O V O O O O O P O O", "tags": "111011101000100000101010100111110001000011100110010010100101111001100101112111111212122221212121122212221112112222121112212121122211112222221121111111111111111111111111111111111111111111", "positions_angstrom": [[3.351, 8.813, 12.741], [8.194, 0.986, 9.172], [3.766, 5.15, 10.797], [2.651, 1.291, 7.211], [2.623, 7.439, 13.279], [7.652, 9.296, 12.664], [5.16, 4.8, 11.525], [8.625, 1.405, 6.102], [5.916, 3.887, 10.451], [2.862, 2.906, 7.142], [1.826, 6.92, 8.495], [10.411, 3.842, 6.052], [0.64, 8.533, 14.685], [6.499, 3.457, 7.375], [7.624, 4.631, 7.419], [4.256, 3.054, 6.22], [7.015, 5.874, 6.595], [8.949, 10.359, 5.679], [8.701, 6.947, 12.273], [7.37, 8.236, 5.554], [0.116, 0.064, 10.98], [3.783, 0.12, 7.249], [2.622, 4.392, 9.911], [3.461, 9.398, 6.218], [8.56, 8.434, 11.634], [7.291, 8.768, 8.76], [8.755, 1.414, 7.745], [8.476, 4.44, 19.261], [1.281, 2.609, 12.155], [7.507, 3.885, 10.19], [0.365, 1.282, 12.035], [3.585, 3.504, 13.76], [2.096, 7.242, 5.349], [6.136, 8.044, 7.87], [7.091, 1.838, 5.616], [1.747, 3.316, 10.769], [9.135, 4.276, 6.965], [0.604, 6.722, 5.836], [6.324, 7.329, 6.406], [3.176, 3.6, 8.6], [2.654, 2.372, 13.04], [2.509, 10.007, 13.495], [8.278, 4.434, 11.509], [7.843, 4.937, 8.983], [9.776, 2.42, 5.47], [7.769, 8.198, 10.209], [1.642, 8.313, 9.249], [1.421, 3.504, 6.635], [3.222, 7.095, 7.671], [8.714, 3.695, 15.942], [3.409, 7.758, 6.193], [8.639, 8.682, 7.801], [7.779, 5.641, 12.47], [4.869, 7.239, 5.684], [3.355, 8.931, 11.142], [10.0, 7.893, 5.571], [8.78, 8.806, 6.152], [1.561, 0.084, 10.232], [7.026, 10.352, 9.008], [10.062, 9.138, 11.594], [0.954, 4.373, 14.341], [4.895, 8.787, 13.226], [1.734, 5.665, 9.497], [5.224, 0.85, 7.024], [3.758, 9.966, 8.71], [0.382, 3.649, 13.02], [4.78, 3.999, 12.856], [0.204, 5.249, 5.215], [0.657, 6.54, 7.453], [2.638, 9.47, 9.795], [5.748, 2.313, 6.503], [9.45, 0.395, 9.954], [1.314, 0.876, 18.093], [6.224, 2.413, 22.975], [8.011, 2.507, 26.779], [6.534, 9.487, 23.141], [10.012, 2.252, 16.529], [5.518, 4.314, 22.588], [7.318, 7.682, 22.238], [3.305, 1.472, 22.04], [0.746, 1.432, 20.523], [2.761, 6.012, 26.773], [1.897, 9.336, 18.368], [10.453, 2.51, 26.722], [1.132, 5.915, 23.141], [8.013, 6.006, 26.774], [2.754, 9.511, 26.777], [10.406, 7.763, 24.765], [9.158, 7.759, 26.352], [9.049, 8.776, 21.906], [6.571, 9.507, 25.252], [3.706, 4.391, 21.969], [9.158, 0.756, 26.354], [8.692, 0.801, 22.343], [7.684, 4.254, 24.962], [6.343, 6.044, 23.07], [3.408, 10.026, 19.544], [3.905, 0.758, 26.352], [5.157, 0.757, 24.767], [7.686, 0.755, 24.966], [2.386, 10.255, 21.484], [5.157, 7.756, 24.765], [3.905, 7.76, 26.349], [3.907, 4.259, 26.354], [5.428, 9.767, 19.824], [1.284, 9.347, 22.891], [6.372, 5.686, 18.642], [1.321, 6.012, 25.246], [9.592, 10.288, 20.681], [2.826, 7.48, 18.412], [6.571, 6.006, 25.251], [7.685, 7.758, 24.964], [5.157, 4.257, 24.769], [10.408, 0.758, 24.766], [0.915, 9.48, 20.185], [10.454, 6.011, 26.719], [0.155, 7.569, 22.53], [4.13, 9.519, 21.93], [1.048, 2.883, 23.084], [2.435, 7.762, 24.958], [2.436, 0.761, 24.961], [0.533, 4.29, 20.916], [6.57, 2.504, 25.252], [5.218, 0.478, 22.724], [1.318, 9.512, 25.247], [6.169, 0.798, 20.939], [2.228, 3.196, 21.551], [10.449, 9.512, 26.722], [1.322, 2.51, 25.249], [2.76, 2.511, 26.778], [5.812, 0.278, 11.676], [7.818, 6.332, 20.627], [0.301, 6.92, 20.638], [3.782, 5.369, 17.427], [5.196, 9.507, 26.72], [9.158, 4.255, 26.35], [5.202, 2.507, 26.726], [5.204, 6.011, 26.725], [8.006, 9.507, 26.785], [2.436, 4.26, 24.962], [8.527, 3.391, 22.047], [10.1, 4.493, 22.755], [10.408, 4.256, 24.764], [10.282, 5.534, 19.433], [0.798, 3.501, 15.657], [9.183, 8.391, 17.965], [1.446, 7.164, 14.562], [6.212, 5.948, 12.041], [7.158, 10.327, 16.614], [6.865, 9.972, 15.054], [7.813, 2.339, 9.935], [8.231, 8.752, 16.829], [6.458, 4.733, 15.939], [5.075, 0.92, 13.976], [2.529, 6.248, 17.566], [7.829, 1.913, 21.5], [2.401, 2.816, 19.444], [0.051, 2.876, 18.429], [4.698, 1.501, 15.321], [0.294, 5.881, 14.33], [7.044, 2.815, 14.27], [0.541, 0.789, 15.392], [5.47, 3.297, 18.054], [6.098, 10.082, 13.053], [4.36, 3.028, 15.137], [7.271, 5.168, 19.848], [2.559, 4.693, 14.151], [5.493, 4.721, 17.431], [0.119, 8.788, 17.595], [7.93, 5.192, 14.047], [2.409, 9.367, 16.372], [6.201, 8.26, 20.703], [8.776, 9.252, 19.195], [9.198, 6.896, 18.236], [1.367, 5.461, 18.143], [1.154, 2.018, 19.11], [2.198, 6.694, 16.124], [1.958, 10.408, 15.139], [9.066, 6.287, 22.844], [5.637, 1.248, 16.447], [8.509, 1.478, 20.011], [8.434, 0.979, 16.784], [3.224, 1.048, 15.62], [7.526, 3.99, 14.996], [6.148, 9.823, 18.012], [6.349, 4.264, 20.69]]}, "structure_after_r2SCAN": {"cell_angstrom": [10.5, 10.5, 32.0], "elements": "Si Si O O O O Si Si O Si Si Si O O Si O O O O O Si Si Si O Si Si O O Si Si O Si O O O O O Si Si O O O O O O O O O O O Si O Si O O O Si O O O Si O O O O O O O O Si Si O O O O O Hf Hf Hf O O O Hf O O O O O Hf O Hf O Hf O O O O Hf O O Hf O Hf Hf Hf O O Hf Hf O Hf O O O O O Hf O O O O O Hf Hf Hf O Hf O Hf O O O O O O Hf O O O O O Hf O Hf O P V O V O O O O O P V O O P O O O O V O P O V O O O O O O O P O V O O O O O P O O", "tags": "111011101000100000101010100111110001000011100110010010100101111001100101112111111212122221212121122212221112112222121112212121122211112222221121111111111111111111111111111111111111111111", "positions_angstrom": [[3.317, 8.711, 12.702], [8.213, 0.978, 9.176], [3.823, 5.164, 10.723], [2.651, 1.291, 7.211], [2.569, 7.356, 13.238], [7.611, 9.435, 12.585], [5.156, 4.75, 11.525], [8.625, 1.405, 6.102], [5.965, 3.84, 10.487], [2.862, 2.906, 7.142], [1.826, 6.92, 8.495], [10.411, 3.842, 6.052], [0.553, 8.498, 14.599], [6.499, 3.457, 7.375], [7.624, 4.631, 7.419], [4.256, 3.054, 6.22], [7.015, 5.874, 6.595], [8.949, 10.359, 5.679], [8.605, 7.011, 12.344], [7.37, 8.236, 5.554], [0.107, 0.042, 10.976], [3.783, 0.12, 7.249], [2.635, 4.402, 9.914], [3.461, 9.398, 6.218], [8.515, 8.468, 11.644], [7.291, 8.768, 8.76], [8.755, 1.414, 7.745], [8.424, 4.422, 19.326], [1.228, 2.611, 12.154], [7.551, 3.89, 10.21], [0.291, 1.309, 11.978], [3.5, 3.463, 13.752], [2.096, 7.242, 5.349], [6.136, 8.044, 7.87], [7.091, 1.838, 5.616], [1.775, 3.344, 10.805], [9.135, 4.276, 6.965], [0.604, 6.722, 5.836], [6.324, 7.329, 6.406], [3.176, 3.6, 8.6], [2.552, 2.307, 13.088], [2.499, 9.943, 13.413], [8.304, 4.496, 11.514], [7.843, 4.937, 8.983], [9.776, 2.42, 5.47], [7.754, 8.19, 10.208], [1.616, 8.337, 9.197], [1.421, 3.504, 6.635], [3.222, 7.095, 7.671], [8.648, 3.545, 15.899], [3.409, 7.758, 6.193], [8.639, 8.682, 7.801], [7.759, 5.651, 12.519], [4.869, 7.239, 5.684], [3.35, 8.799, 11.096], [10.0, 7.893, 5.571], [8.78, 8.806, 6.152], [1.588, 0.048, 10.303], [7.026, 10.352, 9.008], [10.03, 9.138, 11.607], [0.884, 4.344, 14.354], [4.853, 8.716, 13.231], [1.741, 5.676, 9.508], [5.224, 0.85, 7.024], [3.758, 9.966, 8.71], [0.322, 3.65, 13.008], [4.654, 3.911, 12.78], [0.204, 5.249, 5.215], [0.657, 6.54, 7.453], [2.642, 9.444, 9.791], [5.748, 2.313, 6.503], [9.485, 0.334, 9.888], [1.093, 0.905, 18.019], [6.156, 2.386, 22.948], [7.936, 2.485, 26.76], [6.428, 9.479, 23.114], [10.006, 2.148, 16.538], [5.436, 4.295, 22.597], [7.222, 7.681, 22.23], [3.196, 1.425, 22.033], [0.602, 1.402, 20.485], [2.686, 5.99, 26.753], [1.781, 9.35, 18.327], [10.377, 2.488, 26.702], [1.053, 5.884, 23.109], [7.938, 5.984, 26.755], [2.679, 9.489, 26.757], [10.331, 7.74, 24.746], [9.082, 7.737, 26.332], [8.966, 8.74, 21.885], [6.495, 9.485, 25.232], [3.63, 4.362, 21.978], [9.083, 0.734, 26.334], [8.557, 0.749, 22.302], [7.608, 4.232, 24.943], [6.26, 6.026, 23.043], [3.289, 10.072, 19.454], [3.829, 0.736, 26.332], [5.081, 0.735, 24.748], [7.61, 0.732, 24.946], [2.306, 10.216, 21.428], [5.082, 7.734, 24.746], [3.829, 7.738, 26.329], [3.832, 4.237, 26.334], [5.317, 9.79, 19.797], [1.224, 9.303, 22.835], [6.345, 5.629, 18.609], [1.246, 5.99, 25.226], [9.475, 10.241, 20.646], [2.753, 7.518, 18.367], [6.496, 5.984, 25.231], [7.609, 7.736, 24.944], [5.081, 4.235, 24.749], [10.333, 0.736, 24.747], [0.816, 9.461, 20.119], [10.378, 5.989, 26.7], [0.074, 7.526, 22.506], [4.074, 9.509, 21.807], [0.985, 2.862, 23.064], [2.359, 7.74, 24.938], [2.361, 0.739, 24.941], [0.481, 4.253, 20.906], [6.495, 2.482, 25.232], [5.121, 0.471, 22.704], [1.243, 9.489, 25.227], [6.036, 0.817, 20.899], [2.166, 3.166, 21.547], [10.373, 9.489, 26.702], [1.246, 2.488, 25.229], [2.684, 2.489, 26.758], [5.553, 0.104, 11.558], [7.661, 6.35, 20.623], [0.228, 6.876, 20.594], [3.785, 5.46, 17.356], [5.12, 9.485, 26.7], [9.083, 4.233, 26.33], [5.126, 2.485, 26.706], [5.128, 5.989, 26.706], [7.931, 9.485, 26.765], [2.36, 4.238, 24.943], [8.465, 3.342, 22.01], [10.027, 4.46, 22.75], [10.332, 4.234, 24.744], [10.268, 5.465, 19.404], [0.73, 3.466, 15.662], [9.114, 8.296, 17.941], [1.37, 7.14, 14.526], [6.178, 5.885, 12.11], [7.126, 10.22, 16.578], [6.67, 9.787, 15.08], [7.898, 2.342, 9.961], [8.131, 8.626, 16.819], [6.43, 4.651, 15.934], [5.139, 0.967, 13.867], [2.492, 6.274, 17.529], [7.726, 1.888, 21.461], [2.308, 2.739, 19.426], [-0.046, 2.936, 18.432], [4.798, 1.507, 15.254], [0.219, 5.85, 14.356], [6.976, 2.883, 14.109], [0.618, 0.807, 15.299], [5.312, 3.296, 18.049], [5.985, 10.058, 12.966], [4.304, 2.992, 15.101], [7.202, 5.143, 19.87], [2.491, 4.66, 14.155], [5.443, 4.707, 17.413], [0.033, 8.72, 17.536], [7.947, 5.199, 14.088], [2.29, 9.337, 16.301], [6.172, 8.337, 20.66], [8.708, 9.167, 19.159], [9.149, 6.804, 18.211], [1.375, 5.439, 18.117], [1.016, 2.022, 19.103], [2.119, 6.714, 16.093], [2.019, 10.414, 15.067], [8.99, 6.243, 22.808], [5.809, 1.359, 16.327], [8.39, 1.407, 19.962], [8.489, 0.821, 16.67], [3.41, 0.882, 15.609], [7.496, 3.951, 14.965], [6.078, 9.875, 17.963], [6.268, 4.234, 20.683]]}, "run_times": ["melt and quench of 2 cells with the learned potential PET-MAD, 64 runs (186 atoms): 2,482 to 6,458 s each on 4 vCPUs (AMD EPYC, Intel Xeon).", "r²SCAN relaxation, 127 runs (186 atoms): 178 to 1,046 s each on 16 vCPUs (AMD EPYC, Intel Xeon).", "HSE06 single point, 4 runs (186 atoms): 775 to 1,343 s each on 16 vCPUs (AMD EPYC, Intel Xeon)."]}